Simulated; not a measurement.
{"material": "amorphous SiO₂/largely crystalline HfO₂ with an oxide layer of 75% Sc and 25% Ag", "family": "dipole layers between amorphous silica and largely crystalline hafnia", "design": {"dopant": "Sc", "codopant": "Ag", "share": 25}, "added_cations_1e14_per_cm2": {"Ag": 1.81, "Sc": 5.44}, "method": "Learned potentials made this structure. NEP89 quenched the two films, and PET-MAD relaxed them, and then, with every mass set to 25 u, melted the middle of the stack at 5000 K, held it at 3200 K for 4.5 ps, cooled it to 1400 K in 9 ps and then to 100 K, and relaxed it. r²SCAN at 500 eV (PAW, Γ point, dipole correction) then relaxed it for up to 12 steps, towards 0.12 eV/Å. Atoms tagged 0 stayed where the potentials put them, and those tagged 2 moved as one body. The undoped stacks' and crystalline oxides' values were calculated beforehand in the DFT code, with the same PAW files. A threshold shift is the vacuum step of a blank, which is the same stack with a layer of HfO₂, less this stack's.", "check_against_measurements": "This method missed its check: for six elements, differences between mean shifts were 0.32 V off, where 0.25 was allowed and predicting no change gives 0.44. That supports a large change's direction, and not its size. The other quantities are unchecked. No measured shift was compared for Ag. Measured with Sc alone, in other stacks: −0.05 V for a whole film of its oxide, with fixed charge taken out (Adachi et al., ECS Transactions 11(4), 157, 2007).", "limits": "There is no silicon channel, gate metal or fixed charge, and the layer was put at the interface by hand. The potentials have no explicit long-range electrostatics. PET-MAD's energies favour large dipoles more than r²SCAN's do, so it probably exaggerates differences between layers. The slab's free faces can set its gap. The melt's height is fixed by an assumed volume for each oxide, which the added thickness mostly repeats.", "note": "This is one small glass. Its step scatters from glass to glass by 0.6 to 1.2 V, depending on the layer, so only the mean of many is a prediction. A state's shares are as the DFT code divides it among the atoms, and another division would give other shares.", "zero_of_the_shifts": "The blank only adds HfO₂ to HfO₂, which should shift nothing, yet its vacuum step lies 0.26 ± 0.05 V from that of the stack with no layer, for an unknown cause. So the zero of these shifts is unsure by about that much, and those from the blank were mostly more negative than the measured ones.", "threshold_shift_of_all_cells_V": {"mean": -0.388, "standard_error": 0.074, "cells": 125, "mean_from_the_stack_with_no_layer": -0.122}, "r2SCAN": {"vacuum_step_hafnia_less_silica_eV": -1.731, "slab_gap_eV": 3.147, "highest_filled_state_shares": {"Si": 0.01, "O": 0.35, "Hf": 0.02, "Ag": 0.61, "Sc": 0.01}, "lowest_empty_state_shares": {"Si": 0.0, "O": 0.45, "Hf": 0.55, "Ag": 0.0, "Sc": 0.0}, "threshold_shift_V": 0.77, "largest_force_left_eV_per_angstrom": 0.074, "dopants": {"Ag": {"effective_coordination_number": 3.87, "oxygen_bond_angstrom": 2.409, "share_of_its_oxygens_on_Si": 0.67, "share_of_its_oxygens_on_Hf": 0.44}, "Sc": {"effective_coordination_number": 4.44, "oxygen_bond_angstrom": 2.039, "share_of_its_oxygens_on_Si": 0.5, "share_of_its_oxygens_on_Hf": 0.55}}, "Si_O_Si_bridges": 39, "oxygens_on_one_Si": 18, "O_O_bonds": 0}, "structure_from_the_learned_potentials": {"cell_angstrom": [10.5, 10.5, 29.0], "elements": "Si O Si O O Si Si O Si O O O O Si O Si O O O O Si O Si O O Si Si Si O O O O Si O O Si O O O Si O O O Si O Si O O O O O O O Si Si O O O O O O O Si Si Si O Si O O Si O O Hf Hf Hf Hf Hf O O O Hf Hf O Hf Hf O O O O O O Hf O O O O O O Hf Hf O Hf O O O O O O Hf O O O Hf O Hf O Hf Hf O O O O O Hf O Hf O O O O O Hf Hf O Hf Hf O O O O O O O O Ag Sc Ag O Sc O O O O Sc O O Sc O Sc Sc O O", "tags": "111100101001000000000101111000010101001010100010101100110001111111110011222122222111221121121212111112121112121222121121221212121221122121112122111111111111111111", "positions_angstrom": [[6.882, 4.751, 9.211], [5.92, 2.514, 12.073], [4.276, 2.11, 16.849], [1.682, 1.613, 14.911], [0.617, 8.298, 5.953], [5.634, 7.336, 8.633], [6.16, 3.878, 11.31], [6.863, 6.361, 9.083], [9.273, 3.228, 13.174], [8.092, 10.269, 8.029], [0.619, 5.64, 6.088], [4.988, 8.005, 9.938], [3.835, 1.949, 5.462], [0.667, 4.243, 6.919], [4.625, 6.351, 7.807], [8.202, 0.136, 6.435], [4.425, 3.103, 7.704], [7.179, 9.641, 5.623], [0.771, 4.534, 8.517], [8.822, 2.155, 8.663], [4.677, 1.736, 8.542], [5.475, 4.112, 9.812], [8.435, 2.931, 7.296], [2.287, 10.241, 10.328], [5.823, 5.133, 12.295], [2.503, 6.332, 11.865], [3.429, 0.611, 11.094], [1.352, 7.004, 6.549], [7.817, 1.752, 6.312], [5.42, 7.312, 5.461], [9.778, 3.491, 6.596], [10.481, 0.838, 10.29], [3.579, 0.453, 6.105], [8.802, 7.691, 15.376], [2.006, 3.444, 6.486], [4.894, 8.366, 11.52], [9.753, 10.49, 5.954], [1.272, 7.04, 8.182], [1.123, 10.101, 17.458], [5.799, 8.831, 6.027], [4.529, 9.987, 11.648], [2.869, 7.014, 6.0], [3.138, 1.488, 12.456], [7.788, 0.97, 9.077], [6.238, 1.427, 8.866], [0.658, 9.84, 6.45], [7.636, 4.412, 10.642], [2.009, 0.063, 5.896], [10.236, 6.238, 10.208], [0.725, 9.852, 8.059], [7.965, 0.387, 10.562], [8.743, 2.396, 11.872], [3.978, 0.544, 7.683], [3.627, 3.347, 6.308], [10.309, 7.442, 11.321], [8.857, 4.756, 13.177], [5.976, 8.555, 7.62], [4.214, 4.76, 5.709], [7.401, 4.099, 7.819], [1.077, 7.014, 12.308], [0.171, 8.748, 10.434], [3.957, 1.671, 9.992], [7.412, 6.952, 15.845], [1.039, 5.909, 9.317], [9.261, 0.94, 11.382], [2.929, 5.054, 12.77], [0.795, 10.046, 9.709], [8.984, 7.531, 12.174], [4.566, 9.791, 5.545], [4.319, 6.324, 6.205], [4.072, 1.048, 15.691], [2.328, 5.876, 10.307], [6.923, 4.448, 22.007], [9.51, 2.694, 23.106], [4.26, 9.697, 23.098], [0.749, 6.118, 19.192], [9.512, 9.694, 23.103], [8.363, 0.948, 23.531], [5.514, 6.195, 21.523], [2.792, 6.196, 21.718], [1.676, 4.448, 22.01], [4.128, 5.67, 19.798], [6.606, 0.924, 14.599], [2.519, 2.642, 19.139], [9.509, 6.193, 23.105], [5.554, 4.45, 23.482], [9.26, 0.28, 15.921], [1.901, 4.566, 19.933], [0.304, 7.949, 23.472], [4.171, 1.521, 18.405], [5.814, 2.681, 16.927], [1.676, 7.948, 22.002], [3.059, 3.264, 17.083], [8.362, 4.448, 23.534], [3.402, 8.781, 16.599], [0.303, 4.443, 23.479], [5.536, 6.389, 18.683], [1.788, 0.943, 19.915], [0.57, 9.852, 19.296], [2.222, 3.134, 13.676], [6.791, 0.996, 19.938], [6.925, 7.942, 22.003], [6.297, 7.986, 16.337], [2.789, 2.699, 21.722], [2.953, 6.246, 18.332], [1.311, 7.96, 19.851], [7.825, 6.012, 17.133], [0.265, 2.69, 21.524], [2.279, 5.122, 16.531], [8.044, 6.193, 21.712], [9.468, 0.706, 19.536], [5.51, 2.705, 21.522], [6.926, 0.947, 22.004], [2.789, 9.698, 21.71], [7.862, 9.884, 19.14], [5.552, 0.949, 23.471], [10.432, 0.847, 14.367], [7.618, 1.468, 16.179], [8.363, 7.94, 23.531], [0.36, 2.778, 13.007], [8.039, 2.699, 21.717], [3.113, 7.951, 23.529], [8.043, 2.654, 18.09], [4.26, 2.699, 23.108], [9.487, 8.821, 18.399], [1.674, 0.947, 22.004], [7.341, 7.978, 19.836], [3.113, 0.946, 23.529], [0.653, 2.883, 18.374], [0.262, 9.698, 21.518], [5.554, 7.948, 23.475], [6.078, 2.624, 19.055], [9.533, 2.833, 19.381], [3.112, 4.45, 23.539], [4.261, 6.198, 23.108], [7.594, 6.1, 19.046], [5.512, 9.693, 21.515], [4.322, 3.787, 19.447], [8.945, 2.431, 14.597], [6.891, 4.355, 19.878], [0.269, 6.192, 21.525], [3.841, 5.995, 15.687], [0.303, 0.942, 23.478], [8.036, 9.694, 21.721], [10.317, 6.169, 14.459], [10.048, 8.984, 16.352], [7.388, 9.582, 13.437], [3.662, 7.449, 12.105], [5.056, 1.628, 13.616], [6.735, 6.094, 14.595], [1.425, 4.494, 14.918], [7.146, 0.038, 17.474], [9.625, 0.078, 12.695], [4.565, 7.402, 17.014], [0.654, 6.097, 17.237], [9.471, 5.063, 19.376], [7.531, 6.28, 12.685], [0.802, 9.556, 14.875], [4.733, 5.272, 13.987], [2.43, 10.245, 15.942], [6.218, 7.992, 12.339], [4.249, 3.372, 14.298]]}, "structure_after_r2SCAN": {"cell_angstrom": [10.5, 10.5, 29.0], "elements": "Si O Si O O Si Si O Si O O O O Si O Si O O O O Si O Si O O Si Si Si O O O O Si O O Si O O O Si O O O Si O Si O O O O O O O Si Si O O O O O O O Si Si Si O Si O O Si O O Hf Hf Hf Hf Hf O O O Hf Hf O Hf Hf O O O O O O Hf O O O O O O Hf Hf O Hf O O O O O O Hf O O O Hf O Hf O Hf Hf O O O O O Hf O Hf O O O O O Hf Hf O Hf Hf O O O O O O O O Ag Sc Ag O Sc O O O O Sc O O Sc O Sc Sc O O", "tags": "111100101001000000000101111000010101001010100010101100110001111111110011222122222111221121121212111112121112121222121121221212121221122121112122111111111111111111", "positions_angstrom": [[6.897, 4.755, 9.198], [6.017, 2.476, 12.01], [4.466, 2.15, 16.75], [1.81, 1.664, 14.873], [0.617, 8.298, 5.953], [5.634, 7.336, 8.633], [6.245, 3.854, 11.277], [6.863, 6.361, 9.083], [9.421, 3.266, 13.099], [8.092, 10.269, 8.029], [0.619, 5.64, 6.088], [4.986, 8.009, 9.928], [3.835, 1.949, 5.462], [0.667, 4.243, 6.919], [4.625, 6.351, 7.807], [8.202, 0.136, 6.435], [4.425, 3.103, 7.704], [7.179, 9.641, 5.623], [0.771, 4.534, 8.517], [8.822, 2.155, 8.663], [4.677, 1.736, 8.542], [5.5, 4.122, 9.819], [8.435, 2.931, 7.296], [2.336, 10.225, 10.321], [5.957, 5.104, 12.273], [2.584, 6.335, 11.835], [3.481, 0.585, 11.086], [1.352, 7.004, 6.549], [7.817, 1.752, 6.312], [5.42, 7.312, 5.461], [9.778, 3.491, 6.596], [10.533, 0.843, 10.261], [3.579, 0.453, 6.105], [8.951, 7.727, 15.298], [2.006, 3.444, 6.486], [4.966, 8.355, 11.51], [9.753, 10.49, 5.954], [1.272, 7.04, 8.182], [1.343, 10.087, 17.349], [5.799, 8.831, 6.027], [4.588, 9.97, 11.646], [2.869, 7.014, 6.0], [3.216, 1.457, 12.453], [7.788, 0.97, 9.077], [6.238, 1.427, 8.866], [0.658, 9.84, 6.45], [7.703, 4.385, 10.586], [2.009, 0.063, 5.896], [10.287, 6.236, 10.24], [0.725, 9.852, 8.059], [8.005, 0.397, 10.561], [8.841, 2.425, 11.833], [3.978, 0.544, 7.683], [3.627, 3.347, 6.308], [10.39, 7.455, 11.331], [9.015, 4.797, 13.1], [5.976, 8.555, 7.62], [4.214, 4.76, 5.709], [7.401, 4.099, 7.819], [1.174, 7.025, 12.299], [0.234, 8.752, 10.436], [3.974, 1.672, 9.996], [7.574, 6.974, 15.768], [1.065, 5.906, 9.314], [9.317, 0.954, 11.349], [3.022, 5.045, 12.717], [0.839, 10.044, 9.696], [9.08, 7.576, 12.203], [4.566, 9.791, 5.545], [4.319, 6.324, 6.205], [4.246, 1.077, 15.606], [2.38, 5.886, 10.28], [7.146, 4.495, 21.897], [9.733, 2.742, 22.996], [4.483, 9.744, 22.988], [0.962, 6.18, 19.1], [9.736, 9.741, 22.993], [8.586, 0.995, 23.421], [5.737, 6.243, 21.412], [3.015, 6.244, 21.608], [1.899, 4.495, 21.9], [4.341, 5.718, 19.687], [6.77, 0.953, 14.525], [2.728, 2.688, 19.043], [9.732, 6.24, 22.995], [5.777, 4.497, 23.372], [9.44, 0.318, 15.864], [2.113, 4.611, 19.828], [0.527, 7.997, 23.362], [4.383, 1.56, 18.308], [5.996, 2.736, 16.81], [1.9, 7.995, 21.892], [3.257, 3.297, 17.0], [8.585, 4.495, 23.424], [3.567, 8.755, 16.306], [0.526, 4.49, 23.369], [5.739, 6.418, 18.573], [2.006, 0.982, 19.806], [0.77, 9.9, 19.18], [2.355, 3.142, 13.607], [7.02, 1.063, 19.841], [7.148, 7.99, 21.893], [6.478, 8.011, 16.291], [3.012, 2.747, 21.612], [3.143, 6.288, 18.241], [1.534, 8.02, 19.752], [8.017, 5.999, 17.024], [0.488, 2.737, 21.414], [2.422, 5.132, 16.453], [8.267, 6.241, 21.602], [9.68, 0.764, 19.418], [5.734, 2.753, 21.412], [7.15, 0.995, 21.894], [3.012, 9.745, 21.6], [8.059, 9.936, 19.029], [5.776, 0.996, 23.36], [10.578, 0.879, 14.295], [7.811, 1.524, 16.072], [8.586, 7.987, 23.421], [0.501, 2.809, 12.913], [8.262, 2.746, 21.607], [3.336, 7.998, 23.419], [8.249, 2.712, 17.968], [4.483, 2.746, 22.998], [9.685, 8.865, 18.307], [1.897, 0.994, 21.894], [7.541, 8.016, 19.732], [3.336, 0.993, 23.419], [0.864, 2.95, 18.27], [0.485, 9.746, 21.408], [5.777, 7.995, 23.365], [6.29, 2.665, 18.933], [9.732, 2.891, 19.26], [3.336, 4.498, 23.429], [4.485, 6.245, 22.998], [7.795, 6.14, 18.93], [5.735, 9.74, 21.405], [4.54, 3.84, 19.347], [9.105, 2.496, 14.543], [7.113, 4.389, 19.767], [0.492, 6.24, 21.415], [3.981, 5.986, 15.614], [0.526, 0.99, 23.368], [8.259, 9.742, 21.611], [10.453, 6.17, 14.438], [10.236, 9.004, 16.257], [7.504, 9.545, 13.427], [3.755, 7.427, 12.119], [5.178, 1.596, 13.563], [6.871, 6.116, 14.539], [1.549, 4.492, 14.873], [7.322, 0.108, 17.396], [9.685, 0.107, 12.667], [4.713, 7.425, 16.899], [0.834, 6.169, 17.155], [9.682, 5.115, 19.279], [7.645, 6.286, 12.631], [0.951, 9.6, 14.761], [4.845, 5.281, 13.922], [2.598, 10.276, 15.795], [6.31, 7.974, 12.281], [4.384, 3.372, 14.221]]}, "run_times": ["melt and quench of 2 cells with the learned potential PET-MAD, 64 runs (162 atoms): 1,986 to 4,595 s each on 4 vCPUs (AMD EPYC, Intel Xeon).", "r²SCAN relaxation, 125 runs (162 atoms): 136 to 668 s each on 16 vCPUs (AMD EPYC, Intel Xeon).", "HSE06 single point, 4 runs (162 atoms): 524 to 683 s each on 16 vCPUs (AMD EPYC)."]}